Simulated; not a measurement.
{"formula": "Sc4GaN2S", "space_group": "P-6m2", "property": "Bader charges", "method": {"name": "r²SCAN, with Bader's analysis of the density", "program": "our DFT code", "known_error": "In our tests on over 100 crystals, our DFT code's and VASP's mean charges of an element differed by 0.01 e in the median, and by about 0.3 e at most, in perchlorates, where our DFT code's match a calculation with all the electrons."}, "notes": ["Sites are numbered by element in the order of the structure's list, and are given only where an element's atoms differ by 0.05 e or more.", "A Bader charge is not an oxidation state: in a salt it's usually smaller, and in an alloy it also counts how the atoms share the space.", "Our own script averages the atoms' charges, and gives any maximum of the density on a bond between two like atoms of a non-metal or metalloid to those atoms.", "Electrons between the atoms, as in an electride, count as an atom's unless the density has a maximum there."], "values": {"mean_charges_e": {"Sc": 1.68, "Ga": -1.31, "N": -1.99, "S": -1.41}, "charges_of_unlike_sites_e": {"Sc1": 1.74, "Sc2": 1.62}, "mean_basin_volumes_Å3": {"Sc": 10.2, "Ga": 28.1, "N": 15.1, "S": 21.8}}, "structure": {"cell": {"a": 3.301, "c": 12.795}, "sites": [["Sc", "2g", 0, 0, 0.3617], ["Sc", "2h", "1/3", "2/3", 0.1733], ["Ga", "1a", 0, 0, 0], ["N", "2i", "2/3", "1/3", 0.2701], ["S", "1d", "1/3", "2/3", 0.5]], "relaxed_in": "r²SCAN", "starting_structure": "a calculated one from the Open Quantum Materials Database"}, "ground_state": {"method": "r²SCAN", "program": "our DFT code", "energy_above_hull_meV_per_atom": 79, "magnetic_order": "none"}, "run_times": {"this_property": ["Our DFT code, r²SCAN single point with Bader charges (8 atoms, 900 k-points): 21 s on 4 vCPUs (AMD EPYC)."]}}